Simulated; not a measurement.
{"formula": "BaCaZnAs2", "space_group": "Cmc2_1", "property": "dielectric response", "method": {"name": "r²SCAN perturbation theory for the field, and r²SCAN+rVV10 finite displacements for the vibrations, at 0 K", "program": "dft", "known_error": "In our tests against measurements, in r²SCAN, electronic permittivities of main-group and closed-shell compounds were typically 4% too high (65 crystals), and static ones under 20 were 4% off (85, mostly measured at room temperature)."}, "notes": ["In our tests on crystals that have gaps under 1.5 eV and no Pb or Bi, the electronic permittivity was up to 40% off.", "The indices and the reflectance, at normal incidence, hold well below the gap and above the vibrations, and the polarisability is by Clausius and Mossotti's relation. A single permittivity is a mean over directions, and the single index and the reflectance follow from the mean electronic permittivity. The principal indices are listed lowest first, and the birefringence is their spread.", "Tensors have x along a and y in the plane of a and b, and a Born tensor is that of the atom at its site's listed position, with a row for each direction of the field. An element's sites are numbered in the structure's order.", "The listed frequencies are harmonic, at Γ and transverse, with each degenerate set given once. Stability away from Γ wasn't calculated.", "The static permittivity is for a cell that keeps its shape, so it leaves out any part from a piezoelectric strain."], "caution": "Some of these results are doubtful; see the notes after them.", "values": {"static_permittivity": 17.4, "electronic_permittivity": 9.62, "ionic_permittivity": 7.83, "refractive_index": 3.1, "principal_refractive_indices": [3.078, 3.107, 3.12], "birefringence": 0.042, "reflectance_below_the_gap": 0.263, "electronic_polarisability_Å3_per_formula_unit": 23.3, "static_permittivity_tensor": [[15.9, 0, 0], [0, 18.5, 0], [0, 0, 17.9]], "electronic_permittivity_tensor": [[9.73, 0, 0], [0, 9.65, 0], [0, 0, 9.47]], "born_charges_e": [{"site": "Ba", "mean": 2.74, "tensor": [[2.31, 0, 0], [0, 3.74, 0.48], [0, 0.52, 2.18]]}, {"site": "Ca", "mean": 2.01, "tensor": [[2.32, 0, 0], [0, 1.45, 0.17], [0, 0.14, 2.27]]}, {"site": "Zn", "mean": 1.65, "tensor": [[1.95, 0, 0], [0, 1.35, 0.2], [0, -0.15, 1.65]]}, {"site": "As1", "mean": -3.19, "tensor": [[-3.35, 0, 0], [0, -3.36, 0.13], [0, -0.03, -2.85]]}, {"site": "As2", "mean": -3.22, "tensor": [[-3.23, 0, 0], [0, -3.19, -0.38], [0, -0.14, -3.25]]}], "infrared_active_frequencies_cm-1": [65, 76, 77, 80, 97, 103, 111, 116, 117, 128, 130, 154, 161, 163, 168, 172, 183, 196, 210, 214, 215, 255], "permittivity_that_each_adds": [0.47, 0.0, 0.18, 0.3, 0.04, 0.53, 0.28, 1.39, 0.0, 0.0, 0.47, 0.88, 0.01, 0.01, 0.02, 0.49, 1.45, 0.62, 0.35, 0.31, 0.02, 0.0], "other_optical_frequencies_cm-1": [65, 98, 144, 172, 194], "highest_polar_longitudinal_frequency_cm-1": 255}, "structure": {"cell": {"a": 4.327, "b": 17.239, "c": 7.05}, "sites": [["Ba", "4a", 0, 0.2016, 0], ["Ca", "4a", 0, 0.023, 0.2969], ["Zn", "4a", 0, 0.4111, 0.1373], ["As", "4a", 0, 0.1578, 0.5457], ["As", "4a", 0, 0.4442, 0.5086]], "relaxed_in": "r²SCAN+rVV10", "starting_structure": "a guess, made by putting other elements into another crystal's structure, and relaxing or resizing it with learned potentials"}, "ground_state": {"method": "r²SCAN+rVV10", "program": "dft", "energy_above_hull_meV_per_atom": 0, "magnetic_order": "none"}, "notes_on_the_results": {"notes": ["The least direct gap is only 0.94 eV in r²SCAN+rVV10, whose gaps are usually too narrow, so the electronic permittivity and the figures that grow with it may be too large. In our tests r²SCAN's ε∞ was 7% above measurement in GaAs, but 29% in Cu₂O, whose band edge has d states.", "Of the 7.83 that the ions add to the mean permittivity, 1.45 comes from the vibration at 183 cm⁻¹ (kinetic energy 53% As and 40% Zn), 1.39 from that at 116 cm⁻¹ (43% Ba, 28% As and 27% Zn) and 0.88 from that at 154 cm⁻¹ (45% As, 30% Zn and 22% Ca). The lowest vibration that adds 0.1 or more is at 65 cm⁻¹ (63% Ba, 19% Zn and 15% As), and adds 0.47. The polar vibrations' mean frequency, weighted by what each adds and taken over inverse squares, is 122 cm⁻¹.", "The lowest optical vibration's kinetic energy is 63% Ba, 19% Zn and 15% As, and the highest one's 93% Ca.", "The remaining notes are on the crystal's structure and ground state.", "At its size, the gap in r²SCAN+rVV10 is typically 20 to 40% too narrow, by our tests, and can be under half the real one."]}, "run_times": {"this_property": ["r²SCAN+rVV10 finite-difference Γ-point phonons with their ground state (10 atoms, 120 k-points): 1.7 min on 16 vCPUs (AMD EPYC).", "r²SCAN DFPT permittivity and Born charges with their ground state (10 atoms, 120 k-points, further k-points of its own for the field's response): 68 s on 16 vCPUs (AMD EPYC).", "Together these used 46 vCPU-minutes."]}}